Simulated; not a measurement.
{"formula": "Ca2La3", "space_group": "R-3m", "property": "magnetic moments under pressure", "method": {"name": "r²SCAN, from cells of slightly less and more volume with the shape and atoms relaxed, at 0 K", "program": "dft", "known_error": "In our tests of r²SCAN on three strongly magnetic metals, the net moment's fall with pressure was within 12% of the measured one in two of them, but three times too small in YFe₂, and in 29 crystals whose d ln m/d ln V was 1 or more, another meta-GGA found no magnetic order in half, and typically differed by a factor of two in the rest."}, "notes": ["The remaining notes are on the crystal's structure and ground state.", "r²SCAN can give a metal moments that are too large, or that the real one lacks, and can choose the wrong order."], "caution": "The crystal's structure or ground state is in some doubt; see the notes after the results.", "structure": {"cell": {"a": 3.822, "c": 47.728}, "sites": [["Ca", "6c", 0, 0, 0.2015], ["La", "3a", 0, 0, 0], ["La", "6c", 0, 0, 0.3975]], "relaxed_in": "r²SCAN", "starting_structure": "a calculated one from the Alexandria database"}, "values": {"log_moment_slope_with_log_volume": 1.58, "hydrostatic_bulk_modulus_GPa": 20.2}, "ground_state": {"method": "r²SCAN", "program": "dft", "energy_above_hull_meV_per_atom": 19, "magnetic_order": "ferromagnetic", "kind_of_order_is_decided_in_this_method": false}, "notes_on_the_results": {"notes": ["With 2% less and more volume (steps of 0.02 in ln V), and the shape and atoms relaxed, in the same magnetic order, the pressure changes by +0.41 and −0.40 GPa, which is a bulk modulus of 20.2 GPa. Each 1% of volume changes a by 0.32% and c by 0.36%.", "The integral of the spin density's size, which is 0.50 μB per atom, changes by −3.53% when squeezed and by +2.78% when stretched, so d ln m/d ln V is 1.58. The net moment changes by −0.039 and +0.026 μB per formula unit.", "The remaining notes are on the crystal's structure and ground state.", "The magnetic order is undecided, since the lowest states are too close to rank with confidence.", "The magnetic order is in doubt, since the runs that ranked the orders may have filled the orbitals differently."]}, "run_times": {"this_property": ["r²SCAN relaxation in a fixed cell, 6 runs (5 atoms, 578 k-points, spin-polarised): from 39 s (1 step) to 2.0 min (5 steps) on 16 vCPUs (Intel Xeon), summing to 6.6 min."]}}